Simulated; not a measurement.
{"formula": "Ru2Pt", "space_group": "P-3m1", "property": "relaxed structure and formation energy", "method": {"name": "r²SCAN", "program": "our DFT code", "known_error": "On alloys and other crystals with few anions or none in our tests, it missed measured formation enthalpies by 0.05 eV per atom and volumes by 1.5% on average. Its competing phases and elements may have used any of our builds. Put on one zero, their energies agreed within 0.13 meV per atom in nine of ten, but about one magnetic run in fifty ended in another state."}, "notes": ["A learned potential took the relaxation's first steps, and DFT finished it. No distortion of lower symmetry was looked for, except any that an order of spins or orbitals brings, so the crystal may be unstable against one.", "The values with spin–orbit coupling rest on a further run, with no atom moved. All the others leave it out.", "The hull is built from a list of measured and predicted phases of these elements, in the same method. Most of those were relaxed by a learned potential and then loosely by DFT, which in a few left the potential's cell as it was.", "In our tests the cohesive energies of 22 transition metals missed by 0.4 eV per atom on average, and a compound carries its elements' errors in proportion.", "The states at the Fermi level are averaged over about 0.1 eV.", "The formation energy is relative to hcp Ru and fcc Pt."], "structure": {"cell": {"a": 2.707, "c": 6.689}, "sites": [["Ru", "2d", "1/3", "2/3", 0.3475], ["Pt", "1a", 0, 0, 0]], "relaxed_in": "r²SCAN", "before_relaxation": {"source": "a calculated one from the Alexandria database", "space_group": "P-3m1", "cell": {"a": 2.734, "c": 6.731}, "sites": [["Ru", "2d", "1/3", "2/3", 0.3465], ["Pt", "1a", 0, 0, 0]]}}, "values": {"formation_energy_eV_per_atom": 0.024, "energy_above_hull_meV_per_atom": 49, "cohesive_energy_eV_per_atom": 6.07, "band_gap_eV": 0.0, "states_at_fermi_level_per_eV_per_atom": 0.97, "unenhanced_sommerfeld_coefficient_mJ_per_K2_per_mol_of_atoms": 2.3, "density_g_per_cm3": 15.54, "volume_Å3_per_atom": 14.15, "magnetic_order": "none", "formation_energy_with_spin_orbit_eV_per_atom": 0.027, "band_gap_with_spin_orbit_eV": 0.0, "states_at_fermi_level_with_spin_orbit_per_eV_per_atom": 0.97, "dimensions_of_bonding": 3, "is_polar": false, "nearest_neighbours_Å": {"Ru–Ru": 2.57, "Pt–Pt": 2.71}, "neighbours": {"Ru": "9 Ru (3 at 2.57 and 6 at 2.71 Å) and 3 Pt at 2.80 Å [cuboctahedron]", "Pt": "6 Pt at 2.71 Å and 6 Ru at 2.80 Å [cuboctahedron]"}, "lowest_mixture_of_other_formulas": [{"formula": "RuPt", "space_group": "P4/nmm", "share_of_atoms": 0.667, "formation_energy_eV_per_atom": -0.037, "structure_is_from": "Alexandria"}, {"formula": "Ru", "share_of_atoms": 0.333}], "energy_above_that_mixture_meV_per_atom": 49}, "repeats": [{"of": "relaxation and ground state", "report": ["VASP relaxed Ru₂Pt again in r²SCAN, from our DFT code's structure but with its own starting spins, with VASP's own PAW files and energies of the elements. Our DFT code's values are in brackets.", "It has space group P-3m1, with a = 2.707 Å (2.707 Å), c = 6.687 Å (6.689 Å).", "Formation energy: 0.025 eV per atom (0.024).", "Volume: 14.15 Å³ per atom (14.15).", "Gap: 0.00 eV (0.00)."], "run_times": {"this_calculation": ["The learned potential PET-OMat, finite-difference Hessian to precondition DFT's relaxation, 2 runs (3 atoms): 9 to 17 s each on 4 vCPUs (AMD EPYC)."]}}], "notes_on_the_results": {"notes": ["Another structure of this formula, one from Alexandria in space group I4/mmm, lies 40 meV per atom below the crystal. That structure has a formation energy of −0.016 eV per atom and 14.1 Å³ per atom, and is listed with 3 atoms in its primitive cell. On its own mesh of k-points, that structure's gap is zero in r²SCAN.", "No lower state came from starting with parallel or opposed spins."]}, "run_times": {"relaxation_and_ground_state": ["The learned potential PET-MAD, first guess at the structure, which DFT may not use (3 atoms): 10 s on 4 vCPUs (Intel Xeon).", "Our DFT code, r²SCAN single point, 18 runs: from 5 s (3 atoms, 882 k-points, light settings) to 36 s (6 atoms, 576 k-points, spin-polarised, light settings) on 4 vCPUs (Intel Xeon), summing to 3.9 min.", "Our DFT code, r²SCAN relaxation (3 atoms, 1,125 k-points, 6 steps): 14 s on 4 vCPUs (Intel Xeon).", "Our DFT code, r²SCAN relaxation (3 atoms, 4,608 k-points, 5 steps): 11 s on 16 vCPUs (Intel Xeon).", "Our DFT code, r²SCAN single point with band energies (3 atoms, 1,125 k-points, bands at 449 k-points): 12 s on 4 vCPUs (Intel Xeon).", "Our DFT code, r²SCAN single point with density of states (3 atoms, 3,087 k-points): 14 s on 4 vCPUs (Intel Xeon).", "Our DFT code, r²SCAN+SOC single point with density of states (3 atoms, 3,087 k-points): 13 s on 16 vCPUs (Intel Xeon).", "Together these used 25 vCPU-minutes."]}}